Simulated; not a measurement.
{"formula": "Pu(IO3)4", "space_group": "P4_2/n", "property": "surface energy and band edges", "of": {"face": "(2 1 0)", "termination": "O (out of IO3), with O at 0.18 Å, I at 0.64 Å, O at 1.49 Å, IO2 (out of IO3) at 1.78 Å, O at 2.02 Å, O (out of IO3) at 2.17 Å, O at 2.35 Å, I at 2.82 Å, Pu at 3.06 Å, O at 3.66 Å, IO2 (out of IO3) at 3.95 Å and O at 4.11 Å beneath it as cut"}, "method": {"name": "r²SCAN+rVV10 on a slab", "program": "dft"}, "notes": ["The cut isn't flat, but goes round some atoms.", "The cut breaks no bond between nearest neighbours.", "The slab is bare and stoichiometric. A learned potential (PET-OMat) chose its cut and starting positions, from which r²SCAN+rVV10 relaxed it, with its middle held.", "The values leave out spin–orbit coupling.", "The remaining notes are on the crystal's structure and ground state.", "A partly filled 5f shell has several states in r²SCAN, and a calculation can end in one that is up to 0.1 eV per atom above the lowest, with another gap and another ranking of the magnetic orders.", "r²SCAN puts the filled 5f levels of plutonium too high and the empty ones too low, so the real gap may be much wider than r²SCAN's, as it was by 1.5 to 2 eV in our tests of three dioxides.", "r²SCAN+rVV10 can choose the wrong magnetic order, or give one to a crystal that really has none."], "caution": "Some of these results are doubtful; see the notes after them.", "values": {"surface_energy_J_per_m2": null, "ionisation_energy_eV": null, "electron_affinity_eV": null}, "structure": {"origin_choice": 2, "cell": {"a": 9.728, "c": 5.311}, "sites": [["Pu", "2a", 0.25, 0.25, 0.25], ["I", "8g", 0.0285, 0.7494, 0.2206], ["O", "8g", 0.0581, 0.3353, 0.0415], ["O", "8g", 0.0918, 0.3266, 0.5503], ["O", "8g", 0.1256, 0.8355, 0.7536]], "relaxed_in": "r²SCAN+rVV10", "starting_structure": "a measured one from the Crystallography Open Database", "slab": {"atoms": 170, "thickness_A": 21.8, "surface_cell": {"a": 5.31, "b": 21.75, "gamma": 90.0}}}, "ground_state": {"method": "r²SCAN+rVV10", "program": "dft", "energy_above_hull_meV_per_atom": 0, "magnetic_order": "ferromagnetic", "kind_of_order_is_decided_in_this_method": false}, "notes_on_the_results": {"notes": ["More than 3.5 Å below the face, neighbouring atoms move 0.5 Å against each other as the slab relaxes, so it may no longer be a piece of this crystal. So its figures are unreliable, and none is given as a value.", "The remaining notes are on the crystal's structure and ground state.", "The ground state's moments on plutonium are the spins alone, without the orbital moments that spin–orbit coupling brings. The real moments on plutonium, and their order, may be quite different, or they may vanish.", "The magnetic order is undecided, since the lowest states are too close to rank with confidence."], "on_the_method": {"known_error": "None applies, since it gives no value."}}, "run_times": {"this_property": ["The learned potential PET-OMat, first guess at the structure, which DFT may not use (34 atoms): 17 s on 4 vCPUs (AMD EPYC).", "The learned potential PET-OMat, screening and relaxations of candidate slabs, 5 runs: from 10 s (at most 96 atoms) to 20 min (at most 200 atoms, 10 faces) on 16 vCPUs, summing to 33 min.", "r²SCAN+rVV10 relaxation in a fixed cell, 5 runs (spin-polarised, cell with vacuum): from 20 min (68 atoms, 8 k-points, 7 steps) to 78 min (102 atoms, 8 k-points, 9 steps) on 16 vCPUs, summing to 3.8 h.", "r²SCAN+rVV10 relaxation in a fixed cell (170 atoms, 4 k-points, spin-polarised, cell with vacuum, 11 steps): 2.9 h on 32 vCPUs (Intel Xeon).", "r²SCAN+rVV10 single point, 7 runs (spin-polarised): from 42 s (34 atoms, 36 k-points) to 31 min (102 atoms, 4 k-points, cell with vacuum) on 16 vCPUs, summing to 74 min.", "r²SCAN+rVV10 single point, 3 runs (spin-polarised, cell with vacuum): from 15 min (68 atoms, 12 k-points) to 41 min (102 atoms, 8 k-points) on 32 vCPUs (Intel Xeon), summing to 92 min.", "r²SCAN+rVV10 single point with band energies, 2 runs (spin-polarised, cell with vacuum): 28 min (102 atoms, 8 k-points, bands at 18 k-points) and 71 min (170 atoms, 4 k-points, bands at 14 k-points) on 32 vCPUs.", "r²SCAN+rVV10 single point with band energies, 2 runs (spin-polarised): 37 s (34 atoms, 16 k-points, bands at 1 k-point) and 47 min (102 atoms, 12 k-points, bands at 22 k-points, cell with vacuum) on 16 vCPUs.", "HSE06 single point, 2 runs (spin-polarised): 5.3 min (34 atoms, 16 k-points) and 7.1 h (68 atoms, 3 k-points, cell with vacuum) on 16 vCPUs.", "HSE06 single point (34 atoms, 16 k-points, spin-polarised): 3.8 min on 32 vCPUs (AMD EPYC).", "PBEsol+U single point, 2 runs (34 atoms, 8 k-points, spin-polarised): 24 to 56 s each on 4 vCPUs (AMD EPYC).", "PBEsol+U search for the lowest filling of the orbitals (34 atoms, 8 k-points, spin-polarised, light settings): 3.7 min on 4 vCPUs (AMD EPYC).", "Together these used 413 vCPU-hours.", "These runs were for 3 cuts of its faces together."]}}